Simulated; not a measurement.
{"what": "The passage of one Pt atom through monolayer 1H-MoS₂ with Nb in place of one Mo.", "series": ["Metals through monolayer 1H-MoS₂ with Nb in place of one Mo (the metal changes)", "Pt through openings in monolayer 1H-MoS₂ (the opening changes)"], "method": "Plane-wave PAW DFT in our DFT code, with a smooth cutoff about 570 eV, Gaussian smearing of 0.01 eV, a dipole correction and a search for lower electronic states at each minimum and top. Structures, and every value that names no other method, are from r²SCAN+rVV10 on Γ alone, at its own lattice constant. The values of HSE06+rVV10, rev-vdW-DF2, RPBE are single points at those structures, and not their own minima or saddles. HSE06's rVV10 has our DFT code's own fitted damping. RPBE has no dispersion. Each value under energies includes the change that r²SCAN+rVV10 gave on a Γ-centred 3×3 k-mesh. The periodic cell is neutral, with one guest, and the sheet free-standing, with no substrate, metal film or field. Energies are static, with no zero-point or thermal terms, and with collinear spin and no spin–orbit coupling.", "search": "The learned potential PET-MAD-S 1.6 proposed the structures: it dropped the atom on up to ten spots of each face (or of one, where they're alike) and put it at 16 random places in the sheet, all within 2.4 Å of the defect's middle, and relaxed 13 ways through, of which 2 had their minima relaxed in DFT. The minima and tops given here were then relaxed in r²SCAN+rVV10, with every atom free and the cell fixed, the tops by a climbing elastic band. The atom was also dropped into the widest channel in r²SCAN+rVV10 itself. The path is the lowest over all those hops, which may be joined through copies by symmetry. Hops that looked far lower than the highest weren't climbed. No path was tried on which the atom stays behind in place of one of the sheet's, so a lower route may exist. The landings and the path were chosen on the coarser k-mesh. In choosing the deepest minimum, one more within 0.15 eV of the lowest was also compared on the finer one.", "lab_check": "The barriers are unchecked, as we found no measured one for a metal's passage through a known opening. Against related measurements, mostly on supported sheets or bulk crystals, r²SCAN+rVV10 missed two of our marks. Taking a top under the free atom's energy plus 0.3 eV as passable, it gave 4 of 5 reported outcomes (3 of them inferred with DFT's help), but not the only one that was blocked, Au at bilayer silica. For K on graphene it gave a binding 46% (0.46 eV) stronger, and a height just over 7% lower, than those on graphite, against marks of 25% and 7%. It met our marks on 6 bond lengths in graphene's holes (1.2% off on average; 4 are EXAFS fits of N-doped carbon powders) and on adatoms' sites and magnetism (5 of 6 right, but not Co's site).", "known_errors": "The search can miss a lower path or minimum. A second one, with other random starts and twice the effort, moved 5 of 58 random cases' barriers by over 0.1 eV: one down by 0.4 eV (53%), and four up by 8 to 14%. Another learned potential led DFT to a barrier over 0.1 eV lower in 2 of 27 (by 4 to 5%), and to such a deeper minimum in 1 of 28 (by 7% of its binding). Cells about twice as large moved 10 barriers by 0.05 eV on average (1.5% of their mean, but 45% of the smallest), and their binding energies by up to 7%, though the cases that depend most on the k-mesh weren't among them. In 4 cases VASP, on the same structures, differed by up to 0.02 eV in the barrier (at most 8%) and up to 0.13 eV in the binding energy (29% of that one).", "definitions": "A minimum counts if the guest has pulled none of the sheet's atoms from its place and lies within 3.2 Å of the defect's axis, or else only where no other was found. A landing is the lowest such one that an atom dropped from that side relaxed into, which can lie within the sheet, or at which the proposed paths stopped at over 2.1 Å from the middle on that side, if the way from there has the same top. A barrier is the path's top over that landing, so it leaves out the energy to get away again afterwards. The binding energy is the free atom's and the empty sheet's, less that of the deepest minimum that counts, which needn't lie on the path. A height is over the sheet's middle plane, as that lies about the atom. The solid metal is fcc Pt.", "empty_sheet": {"cell": "Mo26S54Nb1", "unstrained_lattice_constant_A": 3.172, "faces_are_alike": true, "widest_straight_channel_radius_to_the_nuclei_A": 1.82, "cell_moment_muB": {"r²SCAN+rVV10": 1.0, "HSE06+rVV10": 1.0, "rev-vdW-DF2": 1.0, "RPBE": 1.0}, "highest_filled_and_lowest_empty_level_from_the_upper_vacuum_eV": {"r²SCAN+rVV10": [-6.12, -5.98], "HSE06+rVV10": [-6.37, -6.03]}, "about": "This is the lowest form that was found from starts near the plain cut. One whose atoms have hopped to other sites could be lower.", "largest_move_as_the_opening_relaxed_A": 0.05}, "free_atom_moment_muB": {"r²SCAN+rVV10": 2.0, "HSE06+rVV10": 2.0, "rev-vdW-DF2": 2.0, "RPBE": 2.0}, "energies": {"barrier_from_above_eV": {"r²SCAN+rVV10": 3.92, "HSE06+rVV10": 3.57, "rev-vdW-DF2": 3.96, "RPBE": 4.34}, "binding_energy_eV": {"r²SCAN+rVV10": 3.52, "HSE06+rVV10": 3.37, "rev-vdW-DF2": 3.49, "RPBE": 2.55}, "top_over_the_free_atom_eV": {"r²SCAN+rVV10": 0.4, "HSE06+rVV10": 0.2, "rev-vdW-DF2": 0.47, "RPBE": 1.78}, "deepest_minimum_over_the_solid_metal_eV": {"r²SCAN+rVV10": 2.59}, "top_over_the_solid_metal_eV": {"r²SCAN+rVV10": 6.51}, "deepest_minimum_over_an_adatom_on_the_perfect_sheet_eV": {"r²SCAN+rVV10": -0.41, "HSE06+rVV10": -0.49, "rev-vdW-DF2": -0.41, "RPBE": -0.42}, "top_over_an_adatom_on_the_perfect_sheet_eV": {"r²SCAN+rVV10": 3.51, "HSE06+rVV10": 3.08, "rev-vdW-DF2": 3.56, "RPBE": 3.92}}, "agreement": {"barrier_from_above": "The 4 functionals span 0.77 eV (20% of r²SCAN+rVV10's value), and agree on the sign.", "binding_energy": "The 4 functionals span 0.97 eV (28% of r²SCAN+rVV10's value), and agree on the sign.", "top_over_the_free_atom": "The 4 functionals span 1.58 eV (395% of r²SCAN+rVV10's value), and agree on the sign."}, "rates": {"about": "log₁₀ of the passages a second of an atom at the upper landing, by Arrhenius's law with an assumed, and not calculated, attempt frequency of 10¹³ per second. It leaves out getting away on the far side, and the atom's leaving by easier ways.", "at_100_C": {"r²SCAN+rVV10": -39.9, "HSE06+rVV10": -35.2, "rev-vdW-DF2": -40.5, "RPBE": -45.6, "spread_in_decades": 10.4}, "at_400_C": {"r²SCAN+rVV10": -16.3, "HSE06+rVV10": -13.7, "rev-vdW-DF2": -16.6, "RPBE": -19.5, "spread_in_decades": 5.8}}, "landing_from_above": {"height_A": 2.75, "nearest_neighbours_A": {"S": [2.31, 2.31, 2.31], "Nb": [2.74]}, "guest_hirshfeld_moment_muB": 0.19, "guest_bader_charge_e": 0.09, "largest_move_of_a_sheet_atom_A": 0.12, "cell_moment_muB": {"r²SCAN+rVV10": 1.0, "HSE06+rVV10": 1.0, "rev-vdW-DF2": 1.0, "RPBE": 1.0}, "highest_filled_and_lowest_empty_level_from_the_upper_vacuum_eV": {"r²SCAN+rVV10": [-5.78, -5.53], "HSE06+rVV10": [-6.11, -5.49]}}, "top_of_the_path": {"height_A": 0.32, "nearest_neighbours_A": {"S": [2.27, 2.27, 2.4], "Mo": [2.42, 2.65, 2.98], "Nb": [2.86]}, "guest_hirshfeld_moment_muB": 0.25, "guest_bader_charge_e": -0.13, "sheet_bonds_opened": ["Mo–S from 2.41 to 4.43 Å", "Mo–S from 2.41 to 3.87 Å", "Mo–Nb from 3.20 to 3.72 Å"], "sheet_bonds_made": ["Mo–S from 3.99 to 2.51 Å", "Mo–S from 3.99 to 2.52 Å"], "largest_move_of_a_sheet_atom_A": 1.56, "cell_moment_muB": {"r²SCAN+rVV10": 1.0, "HSE06+rVV10": 1.0, "rev-vdW-DF2": 1.0, "RPBE": 1.0}, "highest_filled_and_lowest_empty_level_from_the_upper_vacuum_eV": {"r²SCAN+rVV10": [-5.49, -5.11], "HSE06+rVV10": [-5.78, -4.93]}, "energy_of_bending_the_sheet_alone_eV": 6.48}, "path": {"about": "From above to below, in r²SCAN+rVV10, without the finer mesh. Energies count from the landing from above, and the images' include the smearing's entropy.", "steps": [{"minimum_eV": 0.0, "height_A": 2.75, "nearest_neighbours_A": {"S": [2.31, 2.31, 2.31], "Nb": [2.74]}}, {"hop": "not climbed, as it looked far lower than the highest"}, {"minimum_eV": 0.49, "height_A": 3.19, "nearest_neighbours_A": {"S": [2.26, 2.27]}}, {"hop": "climbed", "top_eV": 3.85, "images_height_A": [3.19, 2.34, 2.74, 1.58, 0.32, -0.59, -0.83, -2.74, -3.19], "images_eV": [0.49, 0.84, 0.18, 2.59, 3.85, 3.31, 2.91, 0.18, 0.49], "images_cell_moment_muB": [1.0, 1.0, 1.0, 1.0, 1.0, 1.0, 1.0, 1.0, 1.0], "its_dips_relaxed": [{"minimum_eV": 0.18, "height_A": 2.73, "nearest_neighbours_A": {"S": [2.28, 2.29, 2.3], "Mo": [2.73]}}, {"minimum_eV": 0.18, "height_A": -2.73, "nearest_neighbours_A": {"S": [2.28, 2.29, 2.3], "Mo": [2.73]}}]}, {"minimum_eV": 0.49, "height_A": -3.19, "nearest_neighbours_A": {"S": [2.26, 2.27]}}, {"hop": "not climbed, as it looked far lower than the highest"}, {"minimum_eV": 0.0, "height_A": -2.75, "nearest_neighbours_A": {"S": [2.31, 2.31, 2.31], "Nb": [2.74]}}], "crosses_this_far_from_the_axis_A": 2.8, "higher_paths_tops_eV": [4.59]}, "structures": {"about": "Cartesian positions in Å, from r²SCAN+rVV10, of the guest and of 24 of the sheet's atoms about its way.", "cell": [[14.276, 8.242, 0.0], [-14.276, 8.242, 0.0], [0.0, 0.0, 17.0]], "empty": ["Mo 3.20 -0.01 0.00", "Mo -4.76 2.75 0.00", "S -3.17 1.83 1.55", "S -3.17 1.83 -1.55", "Nb 0.00 0.00 0.00", "S 1.63 -0.94 1.56", "S 1.63 -0.94 -1.56", "Mo -1.59 2.78 0.00", "S 0.00 1.88 1.56", "S 0.00 1.88 -1.56", "S -1.59 4.60 1.55", "S -1.59 4.60 -1.55", "Mo 1.59 2.78 0.00", "S 3.17 1.83 1.55", "S 3.17 1.83 -1.55", "S 1.59 4.60 1.55", "S 1.59 4.60 -1.55", "Mo -1.61 -2.77 0.00", "Mo 1.61 -2.77 0.00", "S -4.78 -0.92 1.55", "S -4.78 -0.92 -1.55", "Mo -3.20 -0.01 0.00", "S -1.63 -0.94 1.56", "S -1.63 -0.94 -1.56"], "landing_from_above": ["Pt 0.00 0.00 2.80", "Mo 3.22 -0.01 0.02", "Mo -4.76 2.75 0.00", "S -3.18 1.84 1.56", "S -3.17 1.83 -1.54", "Nb 0.00 0.00 0.06", "S 1.72 -1.00 1.62", "S 1.62 -0.93 -1.51", "Mo -1.60 2.79 0.02", "S 0.00 1.99 1.62", "S 0.00 1.87 -1.51", "S -1.60 4.63 1.56", "S -1.59 4.60 -1.56", "Mo 1.60 2.79 0.02", "S 3.18 1.84 1.56", "S 3.17 1.83 -1.54", "S 1.60 4.63 1.56", "S 1.59 4.60 -1.56", "Mo -1.62 -2.78 0.02", "Mo 1.62 -2.78 0.02", "S -4.81 -0.93 1.56", "S -4.78 -0.92 -1.56", "Mo -3.22 -0.01 0.02", "S -1.72 -0.99 1.62", "S -1.62 -0.93 -1.51"], "top_of_the_path": ["Pt -1.96 1.96 0.39", "Mo 3.25 -0.06 -0.01", "Mo -4.85 2.64 0.13", "S -3.61 1.46 1.87", "S -3.34 1.63 -1.39", "Nb 0.02 -0.08 0.04", "S 1.65 -0.96 1.59", "S 1.62 -0.96 -1.57", "Mo -0.29 3.63 -0.10", "S 0.08 1.85 1.63", "S 0.16 1.78 -1.61", "S -1.44 4.92 1.55", "S -1.51 4.90 -1.67", "Mo 1.91 2.54 -0.06", "S 3.31 1.72 1.61", "S 3.35 1.70 -1.67", "S 1.49 4.58 1.40", "S 1.51 4.57 -1.59", "Mo -1.65 -2.79 0.03", "Mo 1.61 -2.76 0.01", "S -5.00 -1.13 1.65", "S -4.91 -1.04 -1.54", "Mo -3.45 -0.22 0.13", "S -1.67 -1.03 1.63", "S -1.71 -0.96 -1.49"]}, "run_times": ["relaxation with r²SCAN+rVV10 in our DFT code (3 atoms): 6 s on 8 vCPUs (AMD EPYC).", "starting structures, relaxed by the learned potential PET-MAD-S 1.6 (81 atoms): 45 s on 4 vCPUs (AMD EPYC).", "r²SCAN+rVV10 relaxations in our DFT code, with searches for lower electronic states, 14 runs (81 to 82 atoms): 151 to 370 s each on 16 vCPUs (AMD EPYC).", "a search for resting places and paths, by the learned potential PET-MAD-S 1.6 (82 atoms): 1,213 s on 8 vCPUs (Intel Xeon).", "r²SCAN+rVV10 climbing elastic band in our DFT code, with a search for lower electronic states at its top, 2 runs (82 atoms): 1,468 to 2,052 s each on 16 vCPUs (AMD EPYC).", "single points in our DFT code, with searches for lower electronic states, by r²SCAN+rVV10, rev-vdW-DF2, RPBE, 5 runs (1 to 82 atoms): 229 to 1,224 s each on 16 vCPUs (AMD EPYC, Intel Xeon 6975P-C).", "HSE06+rVV10 single point in our DFT code, started from r²SCAN+rVV10's, with searches for lower electronic states, 4 runs (1 to 82 atoms): 38 to 89 s each on one H200.", "single points in our DFT code, with searches for lower electronic states, by r²SCAN+rVV10 (81 atoms): 227 s on 16 vCPUs (AMD EPYC).", "r²SCAN+rVV10 relaxation of the solid metal in our DFT code (1 atoms): 10 s on 8 vCPUs (AMD EPYC)."]}